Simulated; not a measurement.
{"step": "SiHN(C(CH3)(NCH3))(CH3)* → SiN(C(CH3)(NCH3))(CH3)* + H*", "face": "CoSi₂(110)", "about": "Part of a network of reactions for the thermal atomic layer deposition of CoSi2 on itself. The slab was cut from the crystal at rev-vdW-DF2's lattice (a = 5.349 Å), and is 7.6 Å thick, with its lowest 60% of atoms held and Co and Si outermost. In rev-vdW-DF2 its surface energy is 16% above that of the lowest face that was tried, (111), at chemical potentials midway between those of the film's equilibria with its two neighbouring solids. In rev-vdW-DF2's tests of this slab with Cl, CO and an adatom, a finer k-mesh than the energies' moved an energy of adsorption by up to 0.03 eV (1.8%), a wider cell (where the site was the same) by 0.02 eV (1.3%), and more held layers by 0.03 eV (1.8%), where the percentages are of those energies' mean size.", "method": "Plane-wave PAW DFT in our DFT code. rev-vdW-DF2 made the structures and vibrations, from starts that learned potentials proposed, and r²SCAN+rVV10, optB88-vdW and RPBE are single points on those structures. optB88-vdW is close kin to rev-vdW-DF2, so their agreement shows little, and RPBE has no dispersion, so it binds large fragments too weakly. A star marks what is adsorbed. Each fragment is alone in its cell on a clean face, where a film that grows is crowded and rough. Energies are electronic, with no zero-point energy unless they say so. The slab is Co30Si60, with its lowest 54 atoms held, in a cell of 1.21 nm² by 25 Å, with a dipole correction. Its k-mesh is 2×2 shifted for structures and 3×3 shifted for energies, which are extrapolated from a Gaussian smearing of 0.2 eV. Each energy had a search for lower electronic states. rev-vdW-DF2's also tested for a magnet, and the other methods have spin only where it found one. Wavenumbers are with the slab held still, so by the reduced mass the stretch of a bond to one of its atoms is too low, by up to about half where that atom is much the lighter. Reactants and products are each at their lowest found, and apart, from runs that aren't among those timed here. Atoms count as bonded within 1.22 times the sum of their covalent radii plus 0.1 Å, and hollows of different stacking aren't told apart.", "search": "The learned potential PET-MAD began 18 scans and 40 guesses with the bonds half made, and refined the lowest, which it also tried at 24 other places. Another learned potential climbed from 32 copies of the lowest tops. DFT tried 3 of the lowest paths, and a lower one may exist. Moves between sites and conformers are taken to be faster than the step. One calculator jumped between all these structures, which is the likely cause of any warning on its trajectory's energy.", "known_errors": ["Against 15 barriers of small molecules on Ru, Rh, Ir and NiAl, derived from measurements (three are those of functionals that match molecular beams, one of them RPBE), the mean absolute error was 0.41 eV (46% of the mean size) in rev-vdW-DF2, 0.50 (55%) in r²SCAN+rVV10, 0.35 (39%) in optB88-vdW and 0.16 (18%) in RPBE. On average rev-vdW-DF2 put the 7 from the gas 0.56 eV (77%) too low, the 5 splittings on the surface 0.29 eV (31%) too low and the 3 recombinations 0.28 eV (22%) too high. In rev-vdW-DF2, 29 differences between them of over 0.2 eV (0.87 on average) were 58% off, and 86% had the right sign. So rev-vdW-DF2 missed our pass mark (0.2 eV and 25%, with differences under 50% off and 85% right in sign). RPBE met it. Trends between faces are barely tested. No measured case had a halogen, a precursor or a large ligand, or was on Mo or a silicide.", "A random 162 steps were searched again on PET-MAD alone, about three times as hard and from another seed. In rev-vdW-DF2 its top was over 0.1 eV lower (about 14% of a typical barrier) in 24, and that much higher in 11. Only 10 of the lower ones were converged saddles that lead to the products, and those were at most 0.5 eV lower.", "As a test of the program alone, VASP made r²SCAN+rVV10 single points on the same structures for 1099 steps of smaller fragments without spin. Its barriers differed from our DFT code's by a mean 0.004 eV (0.6% of their mean size), and by at most 0.03."], "outcome": "The top is a saddle that was converged on DFT's forces, with a negative curvature along its mode. DFT relaxations from its two sides gave the structures before and after it. Those could stop at 0.05 eV/Å, so either may be a shelf and no true minimum.", "top_above_the_reactants_eV": {"rev-vdW-DF2": 0.78, "r²SCAN+rVV10": 0.77, "optB88-vdW": 0.85, "RPBE": 0.98, "range": "0.21 eV, 25% of their mean size (0.08 eV without RPBE)"}, "reaction_energy_eV": {"rev-vdW-DF2": -0.4, "r²SCAN+rVV10": -0.59, "optB88-vdW": -0.19, "RPBE": -0.9, "range": "0.71 eV, 137% of their mean size (0.40 eV without RPBE)", "signs": "agree"}, "rates": {"about": "By transition-state theory, at kT/h over the highest in free energy of the top and the two sides, with no tunnelling, diffusion or count of equivalent paths. Where two fragments meet, a constant is per site, and is to be multiplied by both coverages. The adsorbate's atoms vibrate harmonically on a rigid slab, with imaginary modes and those under 50 cm⁻¹ raised to that, which understates the entropy of what is loosely bound.", "°C": [200, 300, 400], "forward": {"rev-vdW-DF2_zero_point_change_to_the_top_eV": -0.09, "rev-vdW-DF2_prefactor_over_the_top_at_300_°C_per_s": "6.6e+12", "log10_rate_constant_per_s": {"rev-vdW-DF2": [5.4, 6.8, 7.7], "r²SCAN+rVV10": [5.5, 6.9, 7.8], "optB88-vdW": [4.6, 6.1, 7.2], "RPBE": [3.3, 5.0, 6.2], "range": [2.2, 1.9, 1.6], "range_without_RPBE": [0.9, 0.8, 0.6]}}, "backward": {"rev-vdW-DF2_zero_point_change_to_the_top_eV": -0.09, "rev-vdW-DF2_prefactor_over_the_top_at_300_°C_per_s": "3.5e+11", "log10_rate_constant_per_s": {"rev-vdW-DF2": [-0.1, 2.0, 3.4], "r²SCAN+rVV10": [-2.0, 0.4, 2.1], "optB88-vdW": [1.3, 3.2, 4.4], "RPBE": [-7.6, -4.2, -1.8], "range": [8.9, 7.4, 6.2], "range_without_RPBE": [3.3, 2.8, 2.3]}}}, "in_rev-vdW-DF2": {"apart": {"SiHN(C(CH3)(NCH3))(CH3)*": "N to 1 Si; C to 1 Si; Si to 1 Co and 1 Si", "SiN(C(CH3)(NCH3))(CH3)*": "N to 1 Co; Si to 2 Co and 4 Si", "H*": "H to 1 Co and 1 Si"}, "along_the_path": {"before": {"eV_against_the_top_on_the_structures_mesh": -0.18, "parting_Si16–H17_Å": 1.64, "bonded": "N to 1 Si; C to 1 Si; Si to 1 Co and 1 Si; H to 1 Co"}, "top": {"eV_against_the_top_on_the_structures_mesh": 0.0, "parting_Si16–H17_Å": 2.08, "bonded": "N to 1 Si; C to 1 Si; Si to 1 Co and 2 Si; H to 1 Co"}, "after": {"eV_against_the_top_on_the_structures_mesh": -0.24, "parting_Si16–H17_Å": 2.73, "bonded": "N to 1 Si; C to 1 Si; Si to 1 Co and 2 Si; H to 1 Co and 1 Si"}}, "at_the_top": {"bonds_to_the_slab_Å": {"N5–Si(s)": [1.78], "C6–Si(s)": [2.01], "Si16–Co(s)": [2.15], "Si16–Si(s)": [2.32, 2.81], "H17–Co(s)": [1.55]}, "own_bonds_Å": {"C1–N5": 1.46, "N5–C6": 1.44, "C6–C7": 1.52, "C6–N11": 1.5, "N11–C12": 1.46, "N11–Si16": 1.72}, "bader_charge_e": -1.09, "bader_charges_e": {"C1": 0.32, "N5": -1.4, "C6": 0.11, "C7": 0.01, "N11": -1.43, "C12": 0.32, "Si16": 1.06}, "work_function_eV": {"clean": 5.09, "with_it": 4.17}, "d_band_centre_of_the_bonded_atoms_when_clean_eV": -1.17, "largest_move_of_a_slab_atom_Å": 0.36, "wavenumbers_cm-1": "523i 95 121 126 148 170 183 220 250 266 284 286 303 315 335 360 411 474 493 645 679 819 861 1022 1028 1066 1070 1083 1101 1142 1172 1219 1347 1389 1392 1406 1411 1425 1434 1441 1448 1703 2844 2876 2930 2934 2957 2963 2996 3009 3020", "structure_Å": "C1 0.00 0.00 2.67; H2 0.14 0.98 3.15; H3 0.13 -0.79 3.43; H4 -1.04 -0.05 2.31; N5 0.90 -0.16 1.53; C6 2.30 -0.37 1.81; C7 2.85 0.55 2.90; H8 2.41 0.32 3.88; H9 3.94 0.48 2.97; H10 2.59 1.59 2.63; N11 2.50 -1.82 2.14; C12 3.71 -2.20 2.87; H13 3.68 -1.83 3.90; H14 4.61 -1.78 2.37; H15 3.81 -3.29 2.88; Si16 1.43 -2.98 1.47; H17 -0.53 -3.70 1.50; Si(s) 0.33 -0.86 0.00; Si(s) 3.15 -0.01 0.02; Co(s) -0.22 -3.13 0.10; Si(s) 1.93 -4.77 0.07"}}, "run_times": ["a search for a fragment's poses with the learned potential PET-MAD (107 atoms): 1,420 s on 16 vCPUs (Intel Xeon).", "a search for a step's saddles with the learned potential PET-MAD (107 atoms): 1,820 s on 16 vCPUs (Intel Xeon).", "rev-vdW-DF2 search for a saddle and its ends in our DFT code, with the learned potential PET-MAD choosing the steps (107 atoms): 1,606 s on 16 vCPUs (Intel Xeon).", "rev-vdW-DF2 relaxation of a slab in our DFT code (90 atoms): 25 s on 16 vCPUs (AMD EPYC).", "rev-vdW-DF2 single point on a slab in our DFT code, with a search for lower electronic states, 3 runs (90 to 107 atoms): 59 to 470 s each on 16 vCPUs (AMD EPYC, Intel Xeon).", "r²SCAN+rVV10 single point on a slab in our DFT code, with a search for lower electronic states, 2 runs (90 to 107 atoms): 132 to 343 s each on 16 vCPUs (AMD EPYC, Intel Xeon).", "optB88-vdW single point on a slab in our DFT code, with a search for lower electronic states, 2 runs (90 to 107 atoms): 90 to 154 s each on 16 vCPUs (Intel Xeon).", "RPBE single point on a slab in our DFT code, with a search for lower electronic states, 2 runs (90 to 107 atoms): 38 s each on 16 vCPUs (AMD EPYC).", "searches for saddles and their ends with a learned potential, and not DFT (107 atoms): 31 s on one shared H100.", "rev-vdW-DF2 force constants of an adsorbate by finite differences in our DFT code, 3 runs (107 atoms): 474 to 2,462 s each on 16 vCPUs (AMD EPYC, Intel Xeon)."]}